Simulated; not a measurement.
{"title": "HF splitting its H–F bond, from starts over ZrF₂ and O, on fluorinated monoclinic ZrO₂(001), with 7.5 bridging F per nm²", "sort": "a cation's further halogenation", "process": "chemical etching, by neutral molecules or atoms in a vacuum, with no ions, light or solvent", "equation": "*ZrF₂ + HF(g) → *ZrF₂–F + H (on 1 O)", "notation": "A star marks an atom that is bound to the rest of the solid, a dot a dangling bond, and (g) one molecule or atom in the gas. A cation is written with every halogen that touches it, shared ones included, and without its other anions, so that isn't its valence.", "surface": "fluorinated monoclinic ZrO₂(001), with 7.5 bridging F per nm².", "molecules": ["HF, hydrogen fluoride"], "series": [{"series": "A molecule parts over two of the surface's atoms (the proton's relay: none; the surface: fluorinated monoclinic ZrO₂(001), with 7.5 bridging F per nm²; the site: 1; the cation's halogens: F₂; the atoms to which its halves are drawn: Zr and O)", "what_changes": "the etchant", "here": "HF"}, {"series": "A molecule parts over two of the surface's atoms (the etchant: HF; the surface: fluorinated monoclinic ZrO₂(001), with 7.5 bridging F per nm²; the site: 1; the cation's halogens: F₂; the atoms to which its halves are drawn: Zr and O)", "what_changes": "the proton's relay", "here": "none"}, {"series": "A molecule parts over two of the surface's atoms (the etchant: HF; the proton's relay: none; the cation's halogens: F₂; the atoms to which its halves are drawn: a cation and O)", "what_changes": "the surface and its site", "here": "fluorinated monoclinic ZrO₂(001), with 7.5 bridging F per nm²; site 1, Zr and O"}], "method": {"slab": "The slab was cut from the bulk crystal, with 4 trilayers, of which the lowest is held. Water was split on it, at places that were sought with the learned potential PET-MAD and ranked in r²SCAN+rVV10, and each OH was then replaced by F. Its back has the same ending, which is held too. For this record DFT relaxed all but the 28 held atoms of the slab's 104 (Zr₃₂O₅₆F₁₆), in a periodic cell of 10.26 by 10.46 Å at 90° (1.07 nm²) that is 27.5 Å high.", "dft": "Plane-wave PAW DFT, with a cutoff of 570 eV (around which the plane waves fade out), the Γ point alone, Gaussian smearing of 0.01 eV and a dipole correction. Each gas is one molecule in a box, at the same cutoff. Structures were converged on r²SCAN+rVV10's own forces, to 0.03 eV/Å unless a doubt says otherwise, by our optimiser, in which a learned potential only chooses the next point. Each energy is then a single point with a search for lower electronic states, magnetic ones included. The values in HSE06-D3(BJ), rev-vdW-DF2, RPBE and ωB97M-V are such single points on r²SCAN+rVV10's structures, and not those methods' own minima or saddles. RPBE has no dispersion term, so can put a state that dispersion binds, as it does a large adsorbed molecule, far too high.", "search": "Paths were searched with the potential PET-MAD (PET-MAD-S 1.6, learned from r²SCAN without spin), with D3(BJ) added. From 5 choices of reacting atoms it relaxed 99 poses with the bonds half made, tried to climb from 6 of them to saddles, and drove the bonds from 10 other starts, and found 7 paths, repeats included. The choices were of these sorts: over two bonded atoms; over two atoms that aren't bonded. One of the lowest paths was then tried in DFT. A lower path, or another reaction altogether, may exist. Any barrier between the gas and the path's start wasn't searched for in DFT. Beside those counts, a second search from 26 new starts, with another learned potential, offered DFT two further paths.", "zero_point_terms": "They are harmonic, from the vibrations of 10 atoms at and around the reacting bonds, with all the others held."}, "known_errors": ["This sort of step hasn't been checked against measurements. Where 17 saddles from the same search were set against experiments, mostly for small molecules on silicon and metals, r²SCAN+rVV10's energy from the gas was off by 0.38 eV on average (70% of their mean size), and too low in 16.", "In a random 44 steps with a whole barrier, a harder search from another seed moved that by a mean 0.04 eV (3%), and lowered no highest saddle by over 0.05 eV, but in two it found only a barrier 0.3 or 0.5 eV (5 or 48%) higher. Of eight with a partial or stray path, it lowered one by 1.05 eV (75% of those barriers' mean). Of 11 with no barrier, it gave a saddle in one. ", "Energies are electronic ones, extrapolated to no smearing, with no zero-point, thermal or entropy terms and no spin–orbit coupling. They hold for this slab and coverage, and the slab's size wasn't varied for this case."], "reacting_bonds": {"mechanism_searched": "The molecule's F goes to Zr. Its H is drawn towards O, but may end elsewhere.", "site_and_mechanism": "over two bonded atoms", "bonds_to_form": ["Zr89–F105"], "bonds_to_break": ["F105–H106"], "pairs_that_the_search_drew_together": ["O97–H106"], "bonds_free_to_break_or_stay": ["Zr89–O97"]}, "outcome": "No barrier was found along this path. DFT followed it downhill to the reacted state. It starts 0.18 eV below the reactants apart, with the gas's nearest atom 2.5 Å from one of the surface's.", "values": [{"quantity": "barrier from the path's start to its end", "definition": "No saddle was found, in r²SCAN+rVV10. The other methods didn't test that.", "eV": {"r²SCAN+rVV10": 0.0}}, {"quantity": "reaction energy", "definition": "The energy of the path's end less that of the reactants apart. It's negative where the step releases energy. The product is the minimum in which this path ends, and may not be the lowest.", "eV": {"r²SCAN+rVV10": -1.52, "HSE06-D3(BJ)": -1.41, "rev-vdW-DF2": -1.31, "RPBE": -0.86, "ωB97M-V": -1.53}, "agreement": "The slab's 4 methods with dispersion agree on the sign, and span 0.22 eV, or 14% of r²SCAN+rVV10's value. RPBE, without dispersion, has the same sign as r²SCAN+rVV10.", "zero_point_term_to_add_eV": {"r²SCAN+rVV10": 0.1}}], "notes": ["A separate search over sites and conformers found no product of this equation alone that lies more than 0.05 eV below this path's."], "states": {"about": "All of these are r²SCAN+rVV10's, unless a key names another method. An atom's number is its place in the cell, and a bonded neighbour is any atom within about 1.3 times the sum of the covalent radii, which at a saddle can be a mere contact. Energies count from the surface before the step, with any arriving gas far away. Stiff vibrations are the harmonic ones above 1300 cm⁻¹, of the atoms around the reacting bonds alone. A slab's gap and edges are those of the whole thin slab at its k-points, surface states and underside included, so they aren't the material's own. Where a molecule has no bound empty level, its LUMO is a state of its box. The dipole is the whole cell's, and is positive where its positive end is on top.", "in_order": [{"state": "the surface before the step", "is": "a minimum", "lengths_Å": {"Zr89–O97": 1.93}, "bonded_neighbours_Å": {"Zr89": "O97 1.93, O81 2.05, O77 2.11, O73 2.18, F102 2.11, F94 2.14", "O97": "Zr89 1.93, Zr87 1.97"}, "bader_charges_e": {"Zr89": 2.69, "O97": -1.19}, "gap_eV": {"r²SCAN+rVV10": 4.44, "HSE06-D3(BJ)": 5.56}, "band_edges_from_the_vacuum_eV": {"r²SCAN+rVV10": {"highest_filled": -8.13, "lowest_empty": -3.7}, "HSE06-D3(BJ)": {"highest_filled": -8.92, "lowest_empty": -3.35}}, "dipole_e_Å": 0.01, "angles_deg": {"Zr89–O97–Zr87": 114}}, {"state": "the arriving gas", "is": "a molecule of HF", "lengths_Å": {"F105–H106": 0.92}, "stiff_vibrations_per_cm": [4095], "bonded_neighbours_Å": {"F105": "H106 0.92", "H106": "F105 0.92"}, "bader_charges_e": {"F105": -0.72, "H106": 0.72}, "homo_lumo_gap_eV": {"r²SCAN+rVV10": 9.73, "HSE06-D3(BJ)": 10.74}}, {"state": "the path's start", "is": "no minimum, but the point from which DFT's free relaxation began, as the potential's search placed it", "energy_eV": -0.18, "lengths_Å": {"Zr89–F105": 4.0, "F105–H106": 0.92, "O97–H106": 2.53, "Zr89–O97": 1.94}}, {"state": "the path's end", "is": "a minimum", "energy_eV": -1.52, "lengths_Å": {"Zr89–F105": 1.93, "F105–H106": 2.23, "O97–H106": 0.97, "Zr89–O97": 2.14}, "stiff_vibrations_per_cm": [3779], "bonded_neighbours_Å": {"Zr89": "F105 1.93, F94 2.11, F102 2.13, O81 2.06, O97 2.14, O77 2.24, O73 2.33", "O97": "H106 0.97, Zr87 2.10, Zr89 2.14", "F105": "Zr89 1.93", "H106": "O97 0.97"}, "bader_charges_e": {"Zr89": 2.77, "O97": -1.26, "F105": -0.7, "H106": 0.63, "sum over the atoms from the gas": -0.08}, "gap_eV": {"r²SCAN+rVV10": 4.42, "HSE06-D3(BJ)": 5.55}, "dipole_e_Å": -0.02}]}, "structures": {"about": "Positions in Å of the reacting groups and the atoms that hold them, with the vacuum along +z. The minima and saddles are r²SCAN+rVV10's. The slab is periodic in its plane, so two bonded atoms may be printed a cell apart.", "the path's start": "O73 2.77 1.31 13.71; O77 3.21 -1.24 14.01; O81 5.15 1.67 14.73; Zr87 1.71 2.81 15.10; Zr89 3.78 0.28 15.36; F94 5.44 -0.97 15.84; O97 2.55 1.46 16.28; F102 2.77 -1.19 16.49; F105 3.65 1.02 19.29; H106 2.98 1.39 18.77", "the path's end": "O73 2.73 1.33 13.81; O77 3.24 -1.26 14.03; O81 5.13 1.65 14.68; Zr87 1.64 2.86 14.96; Zr89 3.87 0.27 15.54; F94 5.45 -1.10 15.74; O97 2.22 1.39 16.34; F102 2.73 -1.24 16.51; F105 4.53 0.80 17.28; H106 2.47 1.63 17.25"}, "run_times": ["search for the step's paths with the learned potential PET-MAD and D3(BJ) (106 atoms): 2,377 s on 16 vCPUs (AMD EPYC).", "starts for a second search with the learned potential PET-MAD and D3(BJ) (106 atoms): 270 s on 8 vCPUs (Intel Xeon).", "searches for saddles and their ends with a learned potential, and not DFT (106 atoms): 95 s on one shared H100.", "single points on a second search's paths with the learned potential PET-MAD and D3(BJ) (106 atoms): 94 s on 4 vCPUs (AMD EPYC).", "r²SCAN+rVV10 relaxation, with the learned potential PET-MAD choosing the steps, 4 runs (104 to 106 atoms): 71 to 359 s each on 16 vCPUs (AMD EPYC, AMD EPYC 9755, Intel Xeon).", "r²SCAN+rVV10 single point, with a search for lower electronic states, 6 runs (104 to 106 atoms): 73 to 689 s each on 16 vCPUs (AMD EPYC, AMD EPYC 9755, AMD EPYC 9R45, Intel Xeon).", "r²SCAN+rVV10 relaxation of a molecule in the DFT code, with the learned potential PET-MAD choosing the steps (2 atoms): 11 s on 8 vCPUs (AMD EPYC).", "r²SCAN+rVV10 single point of a molecule in the DFT code, with a search for lower electronic states (2 atoms): 17 s on 8 vCPUs (AMD EPYC).", "r²SCAN+rVV10 search for saddles and their ends in the DFT code, with the learned potential PET-MAD choosing the steps (106 atoms): 210 s on 16 vCPUs (AMD EPYC).", "search for the lowest product with the learned potential PET-MAD and D3(BJ) (106 atoms): 361 s on 16 vCPUs (AMD EPYC).", "rev-vdW-DF2 single point of a molecule in the DFT code, with a search for lower electronic states (2 atoms): 9 s on 8 vCPUs (AMD EPYC).", "RPBE single point of a molecule in the DFT code, with a search for lower electronic states (2 atoms): 6 s on 8 vCPUs (AMD EPYC).", "HSE06-D3(BJ) single point of a molecule in the DFT code, with a search for lower electronic states (2 atoms): 12 s on 8 vCPUs (AMD EPYC).", "ωB97M-V single point of a molecule in the DFT code, with a search for lower electronic states (2 atoms): 30 s on 8 vCPUs (AMD EPYC).", "rev-vdW-DF2 single point, with a search for lower electronic states, 2 runs (104 to 106 atoms): 55 to 64 s each on 16 vCPUs (AMD EPYC, Intel Xeon 6975P-C).", "RPBE single point, with a search for lower electronic states, 2 runs (104 to 106 atoms): 65 to 74 s each on 16 vCPUs (AMD EPYC 9755).", "HSE06-D3(BJ) single point, with a search for lower electronic states, 2 runs (104 to 106 atoms): 286 to 702 s each on 16 vCPUs (AMD EPYC, Intel Xeon).", "ωB97M-V single point, with a search for lower electronic states, 2 runs (104 to 106 atoms): 1,121 to 1,435 s each on 16 vCPUs (AMD EPYC, Intel Xeon).", "r²SCAN+rVV10 force constants by finite differences in the DFT code, 2 runs (104 to 106 atoms): 742 to 785 s each on 16 vCPUs (Intel Xeon, Intel Xeon 6975P-C).", "r²SCAN+rVV10 force constants by finite differences in the DFT code (2 atoms): 25 s on 8 vCPUs (AMD EPYC)."]}